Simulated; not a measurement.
{"formula": "RbBa2Ni2F9", "space_group": "R3m", "property": "magnetic ground state among collinear orders", "method": {"name": "r²SCAN+U (U = 2.4 eV on Ni)", "program": "dft", "known_error": "On oxides and halides with a U in our tests, it told rightly whether a magnet has a net moment or is an antiferromagnet in 158 of 184, missed measured ordered moments by 0.3 μB on average, and gave an order to 10 of 11 that really have none. Its competing phases and elements may have used any of our builds. Put on one zero, their energies agreed within 0.13 meV per atom in nine of ten, but about one magnetic run in fifty ended in another state."}, "notes": ["The moments are spins alone, and a site's is that within a sphere whose radius is about 0.4 of its atom's shortest bond.", "A label such as Ni1 counts that element's sites, in the structure's order.", "In our tests on five chlorides and bromides, the gap in r²SCAN with a U was up to 1.5 eV too narrow. We have tested no fluoride, whose gap may be several eV too narrow."], "caution": "Some of these results are doubtful; see the notes after them.", "values": {"magnetic_order": "ferrimagnetic", "kind_of_order_is_decided_in_this_method": true, "net_moment_μB_per_formula_unit": 0.0, "site_moments_μB": {"Ni1": 1.73, "Ni2": -1.72, "F2": 0.03, "F3": -0.04}, "list_of_orders": [{"order": "the ground state's order (spins opposed in all of the Ni1–Ni2 pairs at 4.13 Å and all at 4.55 Å)", "energy_meV_per_magnetic_atom": -26}, {"order": "spins opposed in all of the Ni1–Ni2 pairs at 4.13 Å and none at 4.55 Å", "energy_meV_per_magnetic_atom": -26}, {"order": "spins opposed in 2/3 of the Ni1–Ni2 pairs at 4.13 Å and all at 4.55 Å", "energy_meV_per_magnetic_atom": -18.1}, {"order": "spins opposed in 2/3 of the Ni1–Ni2 pairs at 4.13 Å and none at 4.55 Å", "energy_meV_per_magnetic_atom": -18.1}, {"order": "parallel spins", "energy_meV_per_magnetic_atom": 0}]}, "structure": {"cell": {"a": 5.787, "c": 20.94}, "sites": [["Rb", "3a", 0, 0, 0], ["Ba", "3a", 0, 0, 0.2152], ["Ba", "3a", 0, 0, 0.421], ["Ni", "3a", 0, 0, 0.6072], ["Ni", "3a", 0, 0, 0.8243], ["F", "9b", 0.1622, 0.8378, 0.5457], ["F", "9b", 0.1628, 0.8372, 0.3195], ["F", "9b", 0.1685, 0.8315, 0.7773]], "relaxed_in": "r²SCAN+U (U = 2.4 eV on Ni)", "starting_structure": "a calculated one from the Alexandria database"}, "ground_state": {"method": "r²SCAN+U", "program": "dft", "energy_above_hull_meV_per_atom": 3}, "notes_on_the_results": {"notes": ["By their coarse meshes of k-points, the list's energies can be several meV off.", "Its opposed Ni moments are equal, as in an antiferromagnet, and it counts as ferrimagnetic only because no symmetry relates their sites. Spins are opposed in all of the Ni1–Ni2 pairs at 4.13 Å and in all at 4.55 Å. The pairs that F bridges at over 140° are Ni–F–Ni at 4.13 Å (175°), all opposed.", "This is the lowest state found from nine collinear starts. The list's distances and energies, per Ni, are from rougher runs with fewer k-points, on the structure relaxed from parallel spins. With the full k-points, and relaxed only where that promised a gain, this state lies 26 meV per Ni below parallel spins. Relaxing this order promised next to no gain, so its structure is the one to which the parallel start relaxed. The list leaves out further states, from −9.3 up."]}}